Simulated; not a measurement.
{"formula": "CdBeS2", "space_group": "Pmc2_1", "property": "surface energy and band edges", "of": {"face": "(0 1 0)", "termination": "Cd, with S at 0.12 Å beneath it as cut"}, "method": {"name": "r²SCAN on a slab, with HSE06 for the band edges that are marked so", "program": "dft", "known_error": "In our tests on ten faces, ionisation energies were on average 0.4 eV off in HSE06 and 0.8 in r²SCAN, and up to 1.1 and 1.7 too low (MgO), and seven faces' affinities 0.3 and 0.4 eV off on average, and up to 0.9 and 1.2; the surface energy is untested."}, "notes": ["The cut breaks 8.7 Cd–S (2.54 Å) bonds per nm², for the two new faces together.", "The slab is bare and stoichiometric. A learned potential (PET-OMat) chose its cut and starting positions, from which r²SCAN relaxed it, with its middle held. A reconstruction may have been missed.", "The remaining notes are on the crystal's structure and ground state.", "The gap in r²SCAN is typically 20 to 30% too narrow, by our tests."], "structure": {"cell": {"a": 3.695, "b": 6.698, "c": 6.224}, "sites": [["Cd", "2a", 0, 0.1755, 0], ["Be", "2b", 0.5, 0.3453, 0.4942], ["S", "2a", 0, 0.193, 0.4058], ["S", "2b", 0.5, 0.3787, 0.8335]], "relaxed_in": "r²SCAN", "starting_structure": "a calculated one from the Alexandria database", "slab": {"atoms": 24, "thickness_A": 20.1, "surface_cell": {"a": 3.69, "b": 6.22, "gamma": 90.0}}}, "values": {"surface_energy_J_per_m2": 0.57, "ionisation_energy_eV": 5.95, "electron_affinity_eV": 3.26, "ionisation_energy_hse06_eV": 6.3, "electron_affinity_hse06_eV": 3.04, "gap_at_face_eV": 2.7, "tensile_surface_stress_averaged_over_directions_N_per_m": 0.1, "outer_atoms_move_out_from_slab_middle_A": {"Cd": -0.49}}, "ground_state": {"method": "r²SCAN", "program": "dft", "energy_above_hull_meV_per_atom": 63, "magnetic_order": "none"}, "notes_on_the_results": {"notes": ["Another cut of this face gives 0.5 J/m²."]}, "run_times": {"this_property": ["The learned potential PET-OMat, first guess at the structure, which DFT may not use (8 atoms): 11 s on 4 vCPUs (AMD EPYC).", "The learned potential PET-OMat, screening and relaxations of candidate slabs, 3 runs (at most 128 atoms): from 25 s (1 face) to 5.7 min (13 faces) on 16 vCPUs, summing to 7.3 min.", "r²SCAN relaxation in a fixed cell, 6 runs (cell with vacuum): from 8 s (24 atoms, 9 k-points, 4 steps) to 21 s (48 atoms, 9 k-points, 5 steps) on 16 vCPUs (AMD EPYC), summing to 82 s.", "r²SCAN relaxation in a fixed cell, 2 runs (16 atoms, 15 k-points, cell with vacuum, 4 steps): 30 to 31 s each on 4 vCPUs (Intel Xeon).", "r²SCAN single point, 4 runs (12 k-points, cell with vacuum): from 10 s (32 atoms) to 13 s (40 atoms) on 16 vCPUs (AMD EPYC), summing to 45 s.", "r²SCAN single point, 12 runs: from 8 s (16 atoms, 8 k-points, cell with vacuum) to 53 s (24 atoms, 24 k-points, cell with vacuum) on 4 vCPUs, summing to 5.2 min.", "r²SCAN single point with band energies, 4 runs (cell with vacuum): from 14 s (24 atoms, 24 k-points, bands at 26 k-points) to 28 s (40 atoms, 12 k-points, bands at 16 k-points) on 16 vCPUs (AMD EPYC), summing to 89 s.", "r²SCAN single point with band energies, 2 runs (8 atoms, bands at 1 k-point): 11 s (54 k-points) and 12 s (72 k-points) on 4 vCPUs (Intel Xeon).", "HSE06 single point, 5 runs: from 12 s (8 atoms, 72 k-points) to 27 s (32 atoms, 4 k-points, cell with vacuum) on 16 vCPUs (AMD EPYC), summing to 81 s.", "Together these used 3.7 vCPU-hours.", "These runs were for 4 cuts of its faces together."]}}